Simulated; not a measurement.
{"fragment": "HBr", "formula": "HBr", "covered_by": "Br*, 8 in the cell, or 7.2 a nm²", "face": "Mo(321)", "about": "Part of a network of reactions for the thermal atomic layer deposition of Mo on itself. The slab was cut from the crystal at rev-vdW-DF2's lattice (a = 3.149 Å), and is 8.2 Å thick, with its lowest 45% of atoms held. It has narrow (110) terraces, between close-packed steps. In rev-vdW-DF2's tests of this slab with Cl, CO and an adatom, a finer k-mesh than the energies' moved an energy of adsorption by up to 0.02 eV (0.9%), a wider cell (where the site was the same) by 0.010 eV (0.5%), and more held layers by 0.007 eV (0.4%), where the percentages are of those energies' mean size.", "method": "Plane-wave PAW DFT in our DFT code. rev-vdW-DF2 made the structures and vibrations, from starts that learned potentials proposed, and r²SCAN+rVV10, optB88-vdW and RPBE are single points on those structures. optB88-vdW is close kin to rev-vdW-DF2, so their agreement shows little. RPBE has no dispersion, so it binds large fragments too weakly, to the slab and to each other. A star marks what is adsorbed. Energies are electronic, with no zero-point energy unless they say so. PET-MAD ran with D3 dispersion. The slab is Mo66, with its lowest 30 atoms held, in a cell of 1.11 nm² by 27.5 Å, with a dipole correction. Its k-mesh is 2×2 shifted for structures and 3×3 for energies, which are extrapolated from a Gaussian smearing of 0.2 eV. Each energy had a search for lower electronic states. rev-vdW-DF2's also tested for a magnet, and the other methods have spin only where it found one. In a bond or a structure the slab's atoms are marked (s) and the layer's (l), and z is from the slab's highest atom under the layer alone. Atoms count as bonded within 1.22 times the sum of their covalent radii plus 0.1 Å, and hollows of different stacking aren't told apart. Wavenumbers are with the slab held still, so by the reduced mass the stretch of a bond to one of its atoms is too low, by up to about half where that atom is much the lighter. The layer is held still too, so the stretch of a heavy atom's bond to one of its light atoms can be several times too low. The layer's copies are spectators, and whatever the equation names is added to them. Every structure has that same count, which stay whole on the slab but are arranged anew, and its energy is taken against the layer alone, as its own search arranged it, which needn't be the lowest way. What is added can squeeze the spectators into the rest of a small cell, which can cost more than on a wide face at this coverage. Only a metal atom that is added, bare or in a complex, may bond to spectators, and not if one of its ligands is their like. Any other bond to one counts as another species, and so as another step. Whether such a layer would form, or last at a process's temperature, isn't tested here.", "the_layer_alone_in_rev-vdW-DF2": {"copies_by_their_bonds": {"Br to 3 Mo": 5, "Br to 2 Mo": 3}}, "known_errors": ["Against 9 binding energies of H, O and small molecules on Ru, Rh and Ir, derived from measurements, the mean absolute error was 0.33 eV (29% of the mean size) in rev-vdW-DF2, 0.49 (43%) in r²SCAN+rVV10, 0.33 (29%) in optB88-vdW and 0.29 (25%) in RPBE. In rev-vdW-DF2, all of them were too strong. RPBE's error is mostly that of NH₃ and two alkanes, which it binds too weakly or not at all. In rev-vdW-DF2, 7 differences between them of over 0.2 eV (0.61 on average) were 25% off, and 100% had the right sign. So rev-vdW-DF2 missed our pass mark (0.2 eV and 25%, with differences under 50% off and 85% right in sign). Trends between faces are barely tested. No measured case had a halogen, a precursor or a large ligand, or was on Mo or a compound.", "That check is of clean faces. Among spectators only two values were checked, water's binding among O on Ru and CO's barrier to burning among O on Rh (with 0.44 of a layer, against the measured 0.5), and the mean absolute error was 0.18 eV (20% of the mean size) in rev-vdW-DF2, 0.33 (37%) in r²SCAN+rVV10, 0.18 (21%) in optB88-vdW and 0.27 (30%) in RPBE. These are too few for a pass.", "A lower arrangement may exist. A fragment that is no step's reactant has seldom had such a start.", "Of 161 random states and tops on covered faces, a search twice as long from another seed found one lower by over 0.1 eV for 29 (18%), by 1.12 eV at most, and only a higher one for 25. It found one for 1 of the 2 that had none.", "In 14 random cases with no spin in the narrower cells, VASP's r²SCAN+rVV10 gave the saddles' heights over their two ends within 0.008 eV of this program's on average (1.0% of their mean size), and 0.04 eV at worst."], "search": "The learned potential PET-MAD relaxed 68 starts, and then 32 changes to the lowest. Some were set aside, as it broke up (16 starts). Another learned potential relaxed the lowest again. DFT relaxed 5 of the proposed structures.", "reaction": "HBr(g) → HBr*", "its_energy_eV": {"covered": {"rev-vdW-DF2": -0.29, "r²SCAN+rVV10": -0.42, "optB88-vdW": -0.31, "RPBE": 0.47, "range": "0.89 eV, 239% of their mean size (0.13 eV without RPBE)", "signs": "differ, but only by RPBE's"}, "clean": {"rev-vdW-DF2": -0.6, "r²SCAN+rVV10": -0.69, "optB88-vdW": -0.6, "RPBE": -0.11}}, "rise_from_the_clean_face_eV": {"rev-vdW-DF2": 0.31, "r²SCAN+rVV10": 0.27, "optB88-vdW": 0.29, "RPBE": 0.59, "range": "0.32 eV, 88% of their mean size (0.04 eV without RPBE)", "signs": "agree"}, "in_rev-vdW-DF2": {"bonded": "Br to 1 Mo", "bonded_on_the_clean_face": "Br to 2 Mo", "bonds_to_the_slab_Å": {"Br1–Mo(s)": [2.81]}, "own_bonds_Å": {"Br1–H2": 1.47}, "bader_charge_e": 0.02, "bader_charges_e": {"Br1": -0.13, "H2": 0.15}, "work_function_eV": {"the_layer_alone": 4.8, "with_it": 4.7}, "wavenumbers_cm-1": "64 79 93 312 475 2207", "to_the_nearest_spectators_Å": ["H2–Br(l) 2.60", "Br1–Br(l) 3.29", "Br1–Br(l) 3.54"], "structure_Å": "Br1 0.00 0.00 1.91; H2 1.20 0.71 2.38; Mo(s) 0.42 0.53 -0.81; Br(l) 3.11 2.44 2.03; Br(l) -3.08 -1.14 2.05; Br(l) 3.36 -1.11 1.71"}, "run_times": ["a search for a fragment's layers with the learned potential PET-MAD (80 atoms): 1,200 s on 16 vCPUs (AMD EPYC).", "anneals by molecular dynamics, and relaxations with a learned potential, and not DFT (74 atoms): 99 s on one shared H100.", "relaxations with a learned potential, and not DFT, 2 runs (74 to 76 atoms): 1 s each on one shared H100.", "rev-vdW-DF2 relaxation of a slab in our DFT code, 9 runs (74 to 76 atoms): 63 to 191 s each on 16 vCPUs (AMD EPYC, Intel Xeon).", "rev-vdW-DF2 single point on a slab in our DFT code, with a search for lower electronic states, 5 runs (74 to 76 atoms): 35 to 751 s each on 16 vCPUs (AMD EPYC, Intel Xeon).", "a search for a fragment's poses with the learned potential PET-MAD (68 atoms): 85 s on 16 vCPUs (AMD EPYC).", "a search for a fragment's poses among spectators with the learned potential PET-MAD (76 atoms): 174 s on 16 vCPUs (Intel Xeon).", "r²SCAN+rVV10 single point on a slab in our DFT code, with a search for lower electronic states, 2 runs (74 to 76 atoms): 217 to 433 s each on 16 vCPUs (AMD EPYC, Intel Xeon).", "optB88-vdW single point on a slab in our DFT code, with a search for lower electronic states, 2 runs (74 to 76 atoms): 52 to 145 s each on 16 vCPUs (AMD EPYC, Intel Xeon).", "RPBE single point on a slab in our DFT code, with a search for lower electronic states, 2 runs (74 to 76 atoms): 60 to 72 s each on 16 vCPUs (AMD EPYC, Intel Xeon).", "rev-vdW-DF2 force constants of an adsorbate by finite differences in our DFT code (76 atoms): 565 s on 16 vCPUs (Intel Xeon)."]}